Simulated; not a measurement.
{"formula": "CeRh2P2", "space_group": "P4/nmm", "property": "relaxed structure and formation energy", "method": {"name": "r²SCAN", "program": "dft", "known_error": "On compounds other than oxides and halides in our tests, it missed measured formation enthalpies by 0.06 eV per atom and volumes by 1.6% on average."}, "notes": ["A learned potential took the relaxation's first steps, and DFT finished it. No distortion of lower symmetry was looked for, except any that an order of spins or orbitals brings, so the crystal may be unstable against one.", "The hull is built from a list of measured and predicted phases of these elements, in the same method. Most of those were relaxed by a learned potential and then loosely by DFT, which in a few left the potential's cell as it was.", "In our tests the cohesive energies of 22 transition metals missed by 0.4 eV per atom on average, and a compound carries its elements' errors in proportion.", "The states at the Fermi level are averaged over about 0.1 eV.", "A label such as Rh1 counts that element's sites, in the structure's order.", "The formation energy is relative to fcc Ce, fcc Rh and black P (measured enthalpies usually start from red P or else from white P, which lies higher).", "r²SCAN leaves the 4f electron of trivalent Ce at the Fermi level, which can make an insulator a metal. A partly filled 4f shell has several states in r²SCAN, and a calculation can end in one that is up to 0.1 eV per atom above the lowest.", "r²SCAN can give a metal moments that are too large, or that the real one lacks, and can choose the wrong order.", "The moment on Ce is the spin alone, without the orbital moment, which opposes the spin and is usually larger."], "caution": "Some of these results are doubtful; see the notes after them.", "structure": {"origin_choice": 2, "cell": {"a": 4.172, "c": 9.455}, "sites": [["Ce", "2c", 0.25, 0.25, 0.2578], ["Rh", "2a", 0.75, 0.25, 0], ["Rh", "2c", 0.25, 0.25, 0.611], ["P", "2b", 0.75, 0.25, 0.5], ["P", "2c", 0.25, 0.25, 0.8621]], "relaxed_in": "r²SCAN", "before_relaxation": {"source": "a calculated one from the Materials Project", "space_group": "P4/nmm", "origin_choice": 2, "cell": {"a": 4.153, "c": 9.45}, "sites": [["Ce", "2c", 0.25, 0.25, 0.2564], ["Rh", "2a", 0.75, 0.25, 0], ["Rh", "2c", 0.25, 0.25, 0.6119], ["P", "2b", 0.75, 0.25, 0.5], ["P", "2c", 0.25, 0.25, 0.8614]]}}, "values": {"formation_energy_eV_per_atom": -1.232, "energy_above_hull_meV_per_atom": 0, "cohesive_energy_eV_per_atom": 5.56, "band_gap_eV": 0.0, "states_at_fermi_level_per_eV_per_atom": 0.59, "unenhanced_sommerfeld_coefficient_mJ_per_K2_per_mol_of_atoms": 1.39, "density_g_per_cm3": 8.23, "volume_Å3_per_atom": 16.46, "magnetic_order": "antiferromagnetic", "kind_of_order_is_decided_in_this_method": true, "net_moment_μB_per_formula_unit": 0.0, "dimensions_of_bonding": 3, "is_polar": false, "nearest_neighbours_Å": {"Rh–P": 2.34, "Ce–P": 3.1}, "neighbours": {"Ce": "8 P (4 at 3.10 and 4 at 3.16 Å) and 9 Rh (4 at 3.20, 4 at 3.21 and 1 at 3.34 Å) [1 more P at 3.74 Å]", "Rh1": "4 P at 2.46 Å, 4 Rh at 2.95 Å and 4 Ce at 3.21 Å [RhP₄ tetrahedron, angles 106 to 116°]", "Rh2": "5 P (4 at 2.34 and 1 at 2.37 Å) and 5 Ce (4 at 3.20 and 1 at 3.34 Å) [distorted RhP₅ square pyramid]", "P1": "4 Rh at 2.34 Å and 4 Ce at 3.10 Å", "P2": "5 Rh (1 at 2.37 and 4 at 2.46 Å) and 4 Ce at 3.16 Å"}, "lowest_mixture_of_other_formulas": [{"formula": "Rh2P", "space_group": "Fm-3m", "share_of_atoms": 0.6, "formation_energy_eV_per_atom": -0.844, "structure_is_from": "the Materials Project"}, {"formula": "CeP", "space_group": "Fm-3m", "share_of_atoms": 0.4, "formation_energy_eV_per_atom": -1.767, "structure_is_from": "the Materials Project"}], "energy_above_that_mixture_meV_per_atom": -19}, "notes_on_the_results": {"notes": ["Through its 8 P, Ce shares faces with 4 Ce and 5 Rh, edges with 4 Ce and 4 Rh, and corners with 4 Ce and 12 Rh. Through its 4 P, Rh1 shares edges with 4 Ce and 4 Rh, and corners with 8 Ce and 8 Rh (Rh–P–Rh 116 to 122°). Through its 5 P, Rh2 shares faces with 5 Ce, edges with 4 Rh, and corners with 4 Ce and 8 Rh (Rh–P–Rh 122 to 127°).", "Learned potentials relaxed some other structures of this formula and put them higher, and DFT didn't calculate them, so one may still be lower. The nearest is in space group I4/mmm, and is estimated to lie about 45 meV per atom higher.", "The relaxed crystal is itself among the listed phases, one from the Materials Project, and the Materials Project or the COD lists a sample in its space group.", "In its magnetic order, a distortion strains the crystal by up to 0.3%, which is averaged out in the structure that is given."]}, "run_times": {"relaxation_and_ground_state": ["r²SCAN single point, 10 runs (10 atoms): from 32 s (294 k-points, light settings) to 4.8 min (294 k-points, spin-polarised, light settings) on 4 vCPUs (AMD EPYC), summing to 25 min.", "r²SCAN single point, 10 runs (spin-polarised): from 51 s (20 atoms, 150 k-points, light settings) to 3.5 min (20 atoms, 196 k-points, light settings) on 16 vCPUs (AMD EPYC), summing to 14 min.", "r²SCAN relaxation, 6 runs (spin-polarised): from 73 s (10 atoms, 256 k-points, 6 steps) to 5.5 min (20 atoms, 288 k-points, 3 steps) on 16 vCPUs (AMD EPYC), summing to 20 min.", "r²SCAN single point with band energies (20 atoms, 288 k-points, bands at 209 k-points, spin-polarised): 6.6 min on 16 vCPUs (AMD EPYC).", "Together these used 12 vCPU-hours."]}}